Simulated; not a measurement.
{"formula": "Th2Zn2In", "space_group": "Cmmm", "property": "relaxed structure and formation energy", "method": {"name": "r²SCAN", "program": "our DFT code", "known_error": "On alloys and other crystals with few anions or none in our tests, it missed measured formation enthalpies by 0.05 eV per atom and volumes by 1.5% on average. Its competing phases and elements may have used any of our builds. Put on one zero, their energies agreed within 0.13 meV per atom in nine of ten, but about one magnetic run in fifty ended in another state."}, "notes": ["A learned potential took the relaxation's first steps, and DFT finished it. No distortion of lower symmetry was looked for, except any that an order of spins or orbitals brings, so the crystal may be unstable against one.", "The values with spin–orbit coupling rest on a further run, with no atom moved. All the others leave it out. In our tests on ThN and ThTe, the coupling raised the formation energy by 0.01 eV per atom in our DFT code, but by 0.06 and 0.03 in VASP.", "The hull is built from a list of measured and predicted phases of these elements, in the same method. Most of those were relaxed by a learned potential and then loosely by DFT, which in a few left the potential's cell as it was.", "In our tests the cohesive energies of Th to Cm missed by up to 1 eV per atom.", "The states at the Fermi level are averaged over about 0.1 eV.", "The formation energy is relative to fcc Th, hcp Zn and tetragonal In.", "Our list of phases has no other structure of this formula, so none was compared.", "Thorium has no stable isotope, so this crystal is radioactive."], "values": {"formation_energy_eV_per_atom": -0.372, "energy_above_hull_meV_per_atom": 0, "cohesive_energy_eV_per_atom": 3.82, "band_gap_eV": 0.0, "states_at_fermi_level_per_eV_per_atom": 0.65, "unenhanced_sommerfeld_coefficient_mJ_per_K2_per_mol_of_atoms": 1.54, "density_g_per_cm3": 9.71, "volume_Å3_per_atom": 24.28, "magnetic_order": "none", "formation_energy_with_spin_orbit_eV_per_atom": -0.38, "band_gap_with_spin_orbit_eV": 0.0, "states_at_fermi_level_with_spin_orbit_per_eV_per_atom": 0.65, "dimensions_of_bonding": 3, "is_polar": false, "nearest_neighbours_Å": {"Zn–Zn": 2.66, "Zn–In": 2.91, "Th–Zn": 3.09}, "neighbours": {"Th": "6 Zn (2 at 3.09 and 4 at 3.13 Å), 4 In at 3.45 Å and 3 Th (1 at 3.65 and 2 at 3.70 Å)", "Zn": "2 Zn at 2.66 Å, 1 In at 2.91 Å and 6 Th (2 at 3.09 and 4 at 3.13 Å)", "In": "2 Zn at 2.91 Å (180° apart), 8 Th at 3.45 Å and 2 In at 3.70 Å [cuboctahedron]"}, "lowest_mixture_of_other_formulas": [{"formula": "ThZn2", "space_group": "P6_3/mmc", "share_of_atoms": 0.6, "formation_energy_eV_per_atom": -0.32, "structure_is_by_analogy": true}, {"formula": "ThIn", "space_group": "Pbcm", "share_of_atoms": 0.4, "formation_energy_eV_per_atom": -0.416}], "energy_above_that_mixture_meV_per_atom": -13}, "structure": {"cell": {"a": 4.545, "b": 14.434, "c": 3.701}, "sites": [["Th", "4i", 0, 0.1263, 0], ["Zn", "4j", 0, 0.2981, 0.5], ["In", "2c", 0.5, 0, 0.5]], "relaxed_in": "r²SCAN", "before_relaxation": {"source": "a calculated one from the Alexandria database", "space_group": "Cmmm", "cell": {"a": 4.616, "b": 14.702, "c": 3.592}, "sites": [["Th", "4i", 0, 0.1252, 0], ["Zn", "4j", 0, 0.2983, 0.5], ["In", "2c", 0.5, 0, 0.5]]}}, "notes_on_the_results": {"notes": ["The relaxed crystal is itself among the listed phases, one from Alexandria.", "No lower state came from starting with parallel or opposed spins. The first, coarse run had moments, which died in the relaxation."]}, "run_times": {"relaxation_and_ground_state": ["The learned potential PET-MAD, first guess at the structure, which DFT may not use (5 atoms): 10 s on 4 vCPUs (AMD EPYC).", "Our DFT code, r²SCAN single point, 13 runs: from 4 s (5 atoms, 256 k-points, light settings) to 33 s (5 atoms, 280 k-points, spin-polarised, light settings) on 4 vCPUs, summing to 2.8 min.", "Our DFT code, r²SCAN relaxation, 3 runs (5 atoms): from 32 s (756 k-points, 5 steps) to 47 s (320 k-points, spin-polarised, 7 steps) on 4 vCPUs, summing to 1.9 min.", "Our DFT code, r²SCAN single point with band energies (5 atoms, 384 k-points, bands at 310 k-points): 14 s on 4 vCPUs (Intel Xeon Platinum 8488C).", "Our DFT code, r²SCAN single point with density of states (5 atoms, 160 k-points, 1,280-point k-mesh for the density of states): 22 s on 4 vCPUs (Intel Xeon Platinum 8488C).", "Our DFT code, r²SCAN+SOC single point with density of states (5 atoms, 160 k-points, 1,280-point k-mesh for the density of states): 16 s on 16 vCPUs (AMD EPYC).", "Together these used 26 vCPU-minutes."]}}